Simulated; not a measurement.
{"material": "amorphous HfO₂ on GaSb", "family": "amorphous insulators on silicon, germanium and other cubic channels", "design": {"channel": "GaSb", "host": "Hf", "guest": null, "share": 0.3, "nitrogen": 0}, "what": "one periodic stack of amorphous HfO₂ and GaSb(001), with two interfaces", "formula": "Ga48Hf50O112Sb40", "method": "A stack is periodic, with two abrupt interfaces on GaSb(001), and has no native oxide, interlayer, hydrogen or fixed charge. Both of the channel's faces end in Ga. The insulator has just enough extra anions to take the electrons of the faces' cut bonds. The insulator was melted and quenched between the faces by the learned potential PET-MAD, with every mass set to 25 u, under restraints that keep the channel whole, its back bonds free of anions, the anions apart and the film unpolarised. Then r²SCAN relaxed it for up to about eight steps at one k-point, with the channel's inner planes held, and lined up the two sides by the potentials at their atoms. The insulator's edges are medians over 6 cells of the glass alone, which PET-MAD quenched and r²SCAN relaxed. They are from PBE0 with 1/ε∞ of exact exchange, in one snapshot of PET-MAD's zero-point and 300 K vibrations. The channel's edges are HSE06's at r²SCAN's lattice, with the valence edge raised as spin–orbit coupling raises r²SCAN's. The code is our DFT code, but for the channel's lattice and spin–orbit shift and the glass's ε∞, which are VASP's.", "check_against_measurements": {"summary": "This method failed its check, against internal photoemission from one group on 12 channels and photoemission from seven groups on silicon. Between channels, a change in the insulator's conduction edge over the channel's valence edge was 0.68 eV off (root mean square), where 0.5 was allowed and predicting no change gives 0.70. A change of insulator was 0.69 eV off for electrons, against 0.64, and 0.87 for holes, against 0.92. Without silica, both were about twice as far off as predicting no change. Against internal photoemission, the conduction edges of insulators other than silica lay 0.5 eV too low on silicon, on average, and 0.5 eV too high on germanium. Barriers for holes were 0.7 eV too high on average, and Al₂O₃'s and HfO₂'s on silicon 0.9 to 2.3 eV too high. Nine of the alloy channels weren't compared, SiGe among them. The channel's gap, which the barrier for electrons subtracts, is unchecked, as are the density, the permittivity and the bonds.", "properties": {}}, "caveats": ["The potential feels no long-range field, and it sets where the ions near the interface end up, and so the interface's dipole. Melting eight pairs again in r²SCAN moved their mean barriers by up to 0.7 eV, and the standard errors leave that out.", "A stack has a gap if r²SCAN gives it over 0.3 eV at its one k-point. The others are averaged in, and the mean is unsound if they are the majority.", "By our own rule, a cell is partly crystallised if its cations' strongest Bragg peak is over half a perfect crystal's. Glassy ones have 0.15 to 0.4 of it, and some lie between.", "The hybrid's gaps of these glasses can miss those of real films by about 2 eV either way. Silica's is 9.9 eV against a measured 8.9 (Afanas'ev and Stesmans, 2000)."], "this_stack": {"electron_barrier_ev": 2.481, "hole_barrier_ev": 3.236, "r2scan_gap_at_one_k_point_ev": 1.001}, "mean_of_all_stacks": {"electron_barrier_ev": 2.408, "hole_barrier_ev": 3.308, "percent_with_a_gap": 100.0}, "partly_crystallised": false, "strongest_bragg_peak_of_the_cations": 0.227, "mean_atom_of_the_channel_faces": {"bonds_to_insulator_anions": 2.062, "bonds_to_insulator_cations": 0.0, "bonds_along_the_face": 0.0, "share_with_under_four_bonds": 0.0}, "largest_force_left_ev_angstrom": 0.108, "quench_ps": 13.8, "structure_from_learned_potential": {"lattice_angstrom": [[12.272, 0.0, 0.0], [0.0, 12.272, 0.0], [0.0, 0.0, 32.364]], "sites_fractional": [["Ga", 0.0077, 0.9854, 0.4785], ["Ga", 0.2731, 0.2664, 0.4777], ["Ga", 0.9751, 0.4557, 0.4918], ["Ga", 0.2802, 0.7754, 0.4638], ["Ga", 0.4872, 0.9711, 0.4688], ["Ga", 0.7676, 0.2666, 0.4691], ["Ga", 0.4863, 0.4498, 0.4771], ["Ga", 0.8203, 0.7858, 0.4924], ["Sb", 0.1207, 0.3757, 0.4332], ["Sb", 0.3754, 0.1235, 0.4278], ["Sb", 0.1302, 0.8825, 0.4222], ["Sb", 0.386, 0.6117, 0.4304], ["Sb", 0.6253, 0.3709, 0.422], ["Sb", 0.8766, 0.1125, 0.4292], ["Sb", 0.6423, 0.8625, 0.4318], ["Sb", 0.8835, 0.6209, 0.4368], ["Ga", 0.001, 0.2477, 0.3821], ["Ga", 0.2542, 0.007, 0.3773], ["Ga", 0.9957, 0.7457, 0.3821], ["Ga", 0.2471, 0.4994, 0.382], ["Ga", 0.4968, 0.2455, 0.3782], ["Ga", 0.7446, 0.9963, 0.3804], ["Ga", 0.508, 0.7473, 0.3824], ["Ga", 0.7543, 0.5108, 0.3818], ["Sb", 0.125, 0.125, 0.3318], ["Sb", 0.375, 0.375, 0.3318], ["Sb", 0.125, 0.625, 0.3318], ["Sb", 0.375, 0.875, 0.3318], ["Sb", 0.625, 0.125, 0.3318], ["Sb", 0.875, 0.375, 0.3318], ["Sb", 0.625, 0.625, 0.3318], ["Sb", 0.875, 0.875, 0.3318], ["Ga", 0.0, 0.0, 0.2844], ["Ga", 0.25, 0.25, 0.2844], ["Ga", 0.0, 0.5, 0.2844], ["Ga", 0.25, 0.75, 0.2844], ["Ga", 0.5, 0.0, 0.2844], ["Ga", 0.75, 0.25, 0.2844], ["Ga", 0.5, 0.5, 0.2844], ["Ga", 0.75, 0.75, 0.2844], ["Sb", 0.125, 0.375, 0.237], ["Sb", 0.375, 0.125, 0.237], ["Sb", 0.125, 0.875, 0.237], ["Sb", 0.375, 0.625, 0.237], ["Sb", 0.625, 0.375, 0.237], ["Sb", 0.875, 0.125, 0.237], ["Sb", 0.625, 0.875, 0.237], ["Sb", 0.875, 0.625, 0.237], ["Ga", 0.0, 0.25, 0.1896], ["Ga", 0.25, 0.0, 0.1896], ["Ga", 0.0, 0.75, 0.1896], ["Ga", 0.25, 0.5, 0.1896], ["Ga", 0.5, 0.25, 0.1896], ["Ga", 0.75, 0.0, 0.1896], ["Ga", 0.5, 0.75, 0.1896], ["Ga", 0.75, 0.5, 0.1896], ["Sb", 0.125, 0.125, 0.1422], ["Sb", 0.375, 0.375, 0.1422], ["Sb", 0.125, 0.625, 0.1422], ["Sb", 0.375, 0.875, 0.1422], ["Sb", 0.625, 0.125, 0.1422], ["Sb", 0.875, 0.375, 0.1422], ["Sb", 0.625, 0.625, 0.1422], ["Sb", 0.875, 0.875, 0.1422], ["Ga", 0.0072, 0.994, 0.0918], ["Ga", 0.2523, 0.2477, 0.0968], ["Ga", 0.9944, 0.5061, 0.097], ["Ga", 0.2498, 0.7519, 0.0898], ["Ga", 0.5036, 0.9953, 0.0948], ["Ga", 0.7495, 0.2485, 0.092], ["Ga", 0.5026, 0.4955, 0.0927], ["Ga", 0.7473, 0.7521, 0.097], ["Sb", 0.1245, 0.3806, 0.0554], ["Sb", 0.3789, 0.1222, 0.051], ["Sb", 0.1292, 0.8754, 0.0366], ["Sb", 0.3777, 0.6161, 0.0419], ["Sb", 0.625, 0.3727, 0.0421], ["Sb", 0.8759, 0.1166, 0.0452], ["Sb", 0.6276, 0.8662, 0.0448], ["Sb", 0.8705, 0.6321, 0.0506], ["Ga", 0.0183, 0.2436, 0.0079], ["Ga", 0.233, 0.0502, 0.9969], ["Ga", 0.9841, 0.7441, 0.9949], ["Ga", 0.2719, 0.4538, 0.002], ["Ga", 0.4781, 0.2547, 0.999], ["Ga", 0.7873, 0.951, 0.0001], ["Ga", 0.5344, 0.7132, 0.9975], ["Ga", 0.738, 0.5256, 0.0003], ["O", 0.465, 0.3582, 0.7036], ["O", 0.9717, 0.794, 0.5922], ["O", 0.0896, 0.8561, 0.7382], ["O", 0.3258, 0.1845, 0.688], ["O", 0.1107, 0.8227, 0.6621], ["O", 0.1691, 0.4618, 0.6333], ["O", 0.1091, 0.2193, 0.7658], ["Hf", 0.083, 0.2037, 0.5541], ["O", 0.4388, 0.3978, 0.6208], ["O", 0.5798, 0.4167, 0.9195], ["O", 0.26, 0.1646, 0.8214], ["Hf", 0.4536, 0.8543, 0.8982], ["O", 0.2079, 0.8801, 0.8209], ["O", 0.9624, 0.7103, 0.7633], ["O", 0.8334, 0.3897, 0.4965], ["O", 0.9755, 0.0992, 0.9318], ["O", 0.1684, 0.3263, 0.6905], ["O", 0.2637, 0.746, 0.7439], ["Hf", 0.304, 0.0222, 0.8032], ["O", 0.2986, 0.9682, 0.652], ["O", 0.7653, 0.2098, 0.7988], ["Hf", 0.9937, 0.7593, 0.7038], ["O", 0.1427, 0.6507, 0.5906], ["O", 0.2592, 0.458, 0.5578], ["O", 0.7, 0.0812, 0.5924], ["O", 0.774, 0.2386, 0.9254], ["O", 0.4098, 0.5183, 0.9096], ["Hf", 0.5225, 0.678, 0.8089], ["O", 0.681, 0.6718, 0.804], ["O", 0.7841, 0.5422, 0.5615], ["Hf", 0.4794, 0.1694, 0.7153], ["O", 0.3033, 0.8691, 0.9101], ["O", 0.6987, 0.3727, 0.6011], ["O", 0.1376, 0.5871, 0.7875], ["O", 0.9006, 0.9665, 0.6257], ["O", 0.0591, 0.6187, 0.6849], ["O", 0.3995, 0.808, 0.5881], ["O", 0.5316, 0.9881, 0.9177], ["O", 0.6845, 0.8751, 0.6436], ["Hf", 0.4772, 0.4139, 0.7662], ["Hf", 0.8176, 0.0392, 0.8168], ["Hf", 0.8135, 0.8331, 0.6012], ["Hf", 0.9476, 0.1293, 0.6472], ["O", 0.413, 0.8668, 0.7119], ["O", 0.0569, 0.3806, 0.8123], ["O", 0.4314, 0.0622, 0.7646], ["O", 0.7081, 0.0933, 0.8624], ["Hf", 0.966, 0.2341, 0.899], ["O", 0.4549, 0.5868, 0.7594], ["Hf", 0.2492, 0.5218, 0.8941], ["Hf", 0.5586, 0.5934, 0.9121], ["Hf", 0.127, 0.7491, 0.7854], ["O", 0.6442, 0.0342, 0.7923], ["O", 0.499, 0.0011, 0.6278], ["Hf", 0.7068, 0.416, 0.5402], ["Hf", 0.549, 0.9348, 0.7579], ["O", 0.6856, 0.2478, 0.5191], ["O", 0.3928, 0.3447, 0.4998], ["O", 0.4979, 0.7468, 0.9437], ["O", 0.0067, 0.3237, 0.9592], ["O", 0.3962, 0.0078, 0.8561], ["O", 0.8865, 0.9598, 0.8641], ["O", 0.6702, 0.5089, 0.6632], ["O", 0.0407, 0.3628, 0.5359], ["O", 0.0635, 0.085, 0.597], ["O", 0.541, 0.2054, 0.8786], ["O", 0.5853, 0.0402, 0.708], ["Hf", 0.6171, 0.1952, 0.8202], ["O", 0.0788, 0.5215, 0.8851], ["O", 0.2543, 0.6731, 0.8808], ["O", 0.8516, 0.3354, 0.7478], ["O", 0.5488, 0.025, 0.5155], ["O", 0.3021, 0.7478, 0.6624], ["Hf", 0.76, 0.4578, 0.718], ["Hf", 0.3884, 0.6779, 0.7122], ["O", 0.039, 0.1032, 0.5116], ["Hf", 0.9919, 0.4797, 0.9376], ["O", 0.0767, 0.0464, 0.6738], ["O", 0.5156, 0.718, 0.869], ["O", 0.2946, 0.4178, 0.85], ["O", 0.5647, 0.4695, 0.5248], ["O", 0.6466, 0.4522, 0.7668], ["O", 0.4675, 0.2007, 0.5756], ["O", 0.0633, 0.866, 0.918], ["O", 0.3472, 0.3283, 0.9853], ["O", 0.3166, 0.0331, 0.5706], ["O", 0.8908, 0.8552, 0.9758], ["O", 0.5902, 0.2297, 0.7549], ["Hf", 0.7432, 0.3933, 0.909], ["O", 0.9681, 0.8463, 0.5039], ["Hf", 0.3574, 0.336, 0.5652], ["Hf", 0.6861, 0.728, 0.682], ["Hf", 0.9552, 0.2513, 0.7869], ["O", 0.8398, 0.8023, 0.703], ["O", 0.3563, 0.2709, 0.904], ["Hf", 0.5869, 0.3615, 0.6483], ["O", 0.1252, 0.2617, 0.893], ["O", 0.227, 0.0264, 0.7413], ["O", 0.7629, 0.003, 0.947], ["O", 0.1507, 0.881, 0.569], ["O", 0.8147, 0.8918, 0.7912], ["O", 0.1462, 0.1757, 0.9899], ["Hf", 0.2157, 0.3163, 0.8079], ["Hf", 0.3665, 0.107, 0.62], ["O", 0.7911, 0.1184, 0.6763], ["O", 0.9405, 0.176, 0.8416], ["O", 0.706, 0.559, 0.8846], ["O", 0.1966, 0.4451, 0.9489], ["Hf", 0.1534, 0.1637, 0.7103], ["O", 0.7689, 0.8161, 0.5444], ["Hf", 0.1874, 0.6284, 0.6501], ["O", 0.5209, 0.7179, 0.6717], ["O", 0.6918, 0.356, 0.8496], ["Hf", 0.2218, 0.2619, 0.9416], ["O", 0.5322, 0.1708, 0.9564], ["O", 0.6966, 0.3177, 0.6937], ["Hf", 0.6566, 0.0413, 0.6494], ["O", 0.0308, 0.584, 0.5243], ["O", 0.8244, 0.4767, 0.9571], ["Hf", 0.1054, 0.4921, 0.5704], ["O", 0.789, 0.6854, 0.6313], ["O", 0.5459, 0.1943, 0.6562], ["Hf", 0.8095, 0.521, 0.6208], ["Hf", 0.6663, 0.1146, 0.9209], ["Hf", 0.3132, 0.3713, 0.6666], ["O", 0.3149, 0.544, 0.684], ["O", 0.907, 0.3952, 0.8908], ["Hf", 0.0255, 0.3792, 0.6576], ["Hf", 0.0697, 0.7441, 0.543], ["Hf", 0.4337, 0.8549, 0.6453], ["O", 0.2917, 0.101, 0.9451], ["O", 0.0138, 0.6232, 0.9639], ["O", 0.4871, 0.3128, 0.8156], ["O", 0.526, 0.5183, 0.836], ["O", 0.8848, 0.4517, 0.6762], ["O", 0.4738, 0.829, 0.7965], ["Hf", 0.3087, 0.8833, 0.5492], ["O", 0.9923, 0.2329, 0.6918], ["O", 0.2167, 0.7553, 0.5153], ["Hf", 0.0633, 0.9284, 0.6175], ["O", 0.8938, 0.111, 0.76], ["O", 0.2825, 0.2586, 0.615], ["O", 0.7541, 0.622, 0.7236], ["Hf", 0.9277, 0.952, 0.9208], ["O", 0.6471, 0.8116, 0.736], ["Hf", 0.5999, 0.1365, 0.5506], ["Hf", 0.4665, 0.3726, 0.8745], ["Hf", 0.4185, 0.1113, 0.9049], ["O", 0.318, 0.3657, 0.7654], ["Hf", 0.2345, 0.8894, 0.7053], ["Hf", 0.7101, 0.5049, 0.8234], ["Hf", 0.7573, 0.1995, 0.7337], ["Hf", 0.798, 0.753, 0.7663], ["O", 0.6259, 0.6039, 0.973], ["O", 0.9911, 0.2671, 0.6134], ["O", 0.3733, 0.8824, 0.4902], ["O", 0.8654, 0.5342, 0.8106], ["O", 0.2354, 0.2345, 0.5336], ["O", 0.9693, 0.4859, 0.6085], ["Hf", 0.1708, 0.8114, 0.8786], ["O", 0.0594, 0.7211, 0.8418], ["Hf", 0.0231, 0.5458, 0.8262]]}, "structure_after_r2scan": {"lattice_angstrom": [[12.272, 0.0, 0.0], [0.0, 12.272, 0.0], [0.0, 0.0, 32.364]], "sites_fractional": [["Ga", 0.0059, 0.9889, 0.4766], ["Ga", 0.2765, 0.2688, 0.4777], ["Ga", 0.9765, 0.4606, 0.4889], ["Ga", 0.2807, 0.7743, 0.4615], ["Ga", 0.49, 0.97, 0.4676], ["Ga", 0.7664, 0.2717, 0.4681], ["Ga", 0.4873, 0.4535, 0.4763], ["Ga", 0.8171, 0.7893, 0.4907], ["Sb", 0.1232, 0.3743, 0.4329], ["Sb", 0.3772, 0.1239, 0.4283], ["Sb", 0.1314, 0.8844, 0.4215], ["Sb", 0.3857, 0.611, 0.4295], ["Sb", 0.6245, 0.3732, 0.4207], ["Sb", 0.8737, 0.1147, 0.4293], ["Sb", 0.6444, 0.8609, 0.431], ["Sb", 0.884, 0.6238, 0.4363], ["Ga", 0.0019, 0.2474, 0.3821], ["Ga", 0.2561, 0.0091, 0.377], ["Ga", 0.997, 0.7468, 0.3816], ["Ga", 0.2465, 0.4985, 0.3814], ["Ga", 0.4968, 0.2451, 0.3779], ["Ga", 0.7443, 0.9968, 0.3799], ["Ga", 0.5072, 0.7463, 0.3818], ["Ga", 0.7554, 0.5124, 0.3813], ["Sb", 0.125, 0.125, 0.3318], ["Sb", 0.375, 0.375, 0.3318], ["Sb", 0.125, 0.625, 0.3318], ["Sb", 0.375, 0.875, 0.3318], ["Sb", 0.625, 0.125, 0.3318], ["Sb", 0.875, 0.375, 0.3318], ["Sb", 0.625, 0.625, 0.3318], ["Sb", 0.875, 0.875, 0.3318], ["Ga", 0.0, 0.0, 0.2844], ["Ga", 0.25, 0.25, 0.2844], ["Ga", 0.0, 0.5, 0.2844], ["Ga", 0.25, 0.75, 0.2844], ["Ga", 0.5, 0.0, 0.2844], ["Ga", 0.75, 0.25, 0.2844], ["Ga", 0.5, 0.5, 0.2844], ["Ga", 0.75, 0.75, 0.2844], ["Sb", 0.125, 0.375, 0.237], ["Sb", 0.375, 0.125, 0.237], ["Sb", 0.125, 0.875, 0.237], ["Sb", 0.375, 0.625, 0.237], ["Sb", 0.625, 0.375, 0.237], ["Sb", 0.875, 0.125, 0.237], ["Sb", 0.625, 0.875, 0.237], ["Sb", 0.875, 0.625, 0.237], ["Ga", 0.0, 0.25, 0.1896], ["Ga", 0.25, 0.0, 0.1896], ["Ga", 0.0, 0.75, 0.1896], ["Ga", 0.25, 0.5, 0.1896], ["Ga", 0.5, 0.25, 0.1896], ["Ga", 0.75, 0.0, 0.1896], ["Ga", 0.5, 0.75, 0.1896], ["Ga", 0.75, 0.5, 0.1896], ["Sb", 0.125, 0.125, 0.1422], ["Sb", 0.375, 0.375, 0.1422], ["Sb", 0.125, 0.625, 0.1422], ["Sb", 0.375, 0.875, 0.1422], ["Sb", 0.625, 0.125, 0.1422], ["Sb", 0.875, 0.375, 0.1422], ["Sb", 0.625, 0.625, 0.1422], ["Sb", 0.875, 0.875, 0.1422], ["Ga", 0.0052, 0.996, 0.0916], ["Ga", 0.2508, 0.2494, 0.0967], ["Ga", 0.9931, 0.5076, 0.0965], ["Ga", 0.2477, 0.7542, 0.0897], ["Ga", 0.501, 0.9975, 0.0944], ["Ga", 0.748, 0.2494, 0.0921], ["Ga", 0.501, 0.4972, 0.0925], ["Ga", 0.7455, 0.7536, 0.0965], ["Sb", 0.1222, 0.3808, 0.0541], ["Sb", 0.3768, 0.1254, 0.0496], ["Sb", 0.1267, 0.8787, 0.0355], ["Sb", 0.3739, 0.6175, 0.0417], ["Sb", 0.623, 0.3739, 0.0416], ["Sb", 0.8734, 0.1178, 0.0446], ["Sb", 0.6249, 0.8688, 0.0441], ["Sb", 0.8681, 0.6331, 0.0497], ["Ga", 0.0134, 0.2457, 0.0066], ["Ga", 0.2297, 0.0552, 0.9957], ["Ga", 0.9798, 0.7483, 0.9945], ["Ga", 0.2685, 0.457, 0.0013], ["Ga", 0.4767, 0.2579, 0.9974], ["Ga", 0.7831, 0.9551, 0.9994], ["Ga", 0.5277, 0.7177, 0.9977], ["Ga", 0.7324, 0.5287, 0.9998], ["O", 0.4719, 0.3689, 0.7032], ["O", 0.9685, 0.8014, 0.5888], ["O", 0.0854, 0.8645, 0.7365], ["O", 0.3243, 0.2021, 0.6918], ["O", 0.1066, 0.8301, 0.6604], ["O", 0.1647, 0.4672, 0.6309], ["O", 0.1052, 0.2307, 0.7635], ["Hf", 0.0808, 0.2084, 0.552], ["O", 0.4349, 0.4012, 0.6213], ["O", 0.5723, 0.4212, 0.9174], ["O", 0.2606, 0.1793, 0.8161], ["Hf", 0.4512, 0.8571, 0.897], ["O", 0.2045, 0.8874, 0.8195], ["O", 0.9606, 0.7154, 0.7613], ["O", 0.8344, 0.3948, 0.4944], ["O", 0.9687, 0.1041, 0.9327], ["O", 0.1633, 0.3334, 0.6877], ["O", 0.2578, 0.7544, 0.741], ["Hf", 0.3014, 0.0334, 0.8009], ["O", 0.2942, 0.9753, 0.6482], ["O", 0.7698, 0.2201, 0.7979], ["Hf", 0.9908, 0.7653, 0.7022], ["O", 0.1381, 0.6554, 0.5887], ["O", 0.2575, 0.4625, 0.5564], ["O", 0.6983, 0.0858, 0.5907], ["O", 0.7675, 0.2436, 0.9238], ["O", 0.4047, 0.5229, 0.9058], ["Hf", 0.5182, 0.6879, 0.8072], ["O", 0.6767, 0.6803, 0.8029], ["O", 0.7862, 0.5512, 0.5592], ["Hf", 0.4809, 0.1765, 0.7142], ["O", 0.3011, 0.875, 0.908], ["O", 0.697, 0.3857, 0.6001], ["O", 0.1374, 0.5959, 0.7869], ["O", 0.8991, 0.9725, 0.6237], ["O", 0.0577, 0.6256, 0.683], ["O", 0.4021, 0.8139, 0.586], ["O", 0.5301, 0.9926, 0.914], ["O", 0.6822, 0.8822, 0.6421], ["Hf", 0.4753, 0.4325, 0.7665], ["Hf", 0.8181, 0.0459, 0.8156], ["Hf", 0.8106, 0.8404, 0.5993], ["Hf", 0.9472, 0.1337, 0.645], ["O", 0.4057, 0.8727, 0.7094], ["O", 0.0554, 0.3914, 0.8104], ["O", 0.4321, 0.0704, 0.7643], ["O", 0.7038, 0.101, 0.8597], ["Hf", 0.9589, 0.239, 0.9001], ["O", 0.4546, 0.6026, 0.7562], ["Hf", 0.2425, 0.5243, 0.8925], ["Hf", 0.5516, 0.5975, 0.913], ["Hf", 0.1248, 0.7588, 0.7836], ["O", 0.6497, 0.0398, 0.7891], ["O", 0.4956, 0.0095, 0.6245], ["Hf", 0.7091, 0.4243, 0.5385], ["Hf", 0.5496, 0.943, 0.7564], ["O", 0.686, 0.2548, 0.5187], ["O", 0.3952, 0.3487, 0.5], ["O", 0.4933, 0.7526, 0.9433], ["O", 0.9923, 0.3322, 0.9598], ["O", 0.3881, 0.0178, 0.8541], ["O", 0.8802, 0.9669, 0.8644], ["O", 0.6685, 0.52, 0.6629], ["O", 0.0406, 0.3672, 0.5332], ["O", 0.0643, 0.088, 0.5946], ["O", 0.5361, 0.2118, 0.8754], ["O", 0.5721, 0.0377, 0.7041], ["Hf", 0.6192, 0.2048, 0.8176], ["O", 0.072, 0.526, 0.8835], ["O", 0.2444, 0.6771, 0.8816], ["O", 0.8549, 0.3469, 0.7475], ["O", 0.5532, 0.0294, 0.513], ["O", 0.2989, 0.7539, 0.6587], ["Hf", 0.7629, 0.4672, 0.717], ["Hf", 0.384, 0.6881, 0.7093], ["O", 0.0376, 0.108, 0.5095], ["Hf", 0.9827, 0.4855, 0.9361], ["O", 0.0772, 0.0546, 0.6718], ["O", 0.5083, 0.7185, 0.868], ["O", 0.2901, 0.4233, 0.8469], ["O", 0.5692, 0.4799, 0.5224], ["O", 0.6457, 0.4582, 0.7645], ["O", 0.4664, 0.2048, 0.5735], ["O", 0.0604, 0.8734, 0.9167], ["O", 0.346, 0.3332, 0.9842], ["O", 0.3164, 0.0336, 0.5635], ["O", 0.8855, 0.8587, 0.9749], ["O", 0.6004, 0.2276, 0.7518], ["Hf", 0.736, 0.3973, 0.9073], ["O", 0.9655, 0.8478, 0.5007], ["Hf", 0.3551, 0.3413, 0.5655], ["Hf", 0.684, 0.7341, 0.6802], ["Hf", 0.9533, 0.2615, 0.788], ["O", 0.8376, 0.809, 0.7014], ["O", 0.3516, 0.276, 0.9016], ["Hf", 0.5866, 0.3712, 0.649], ["O", 0.1173, 0.2682, 0.8954], ["O", 0.2251, 0.0344, 0.7392], ["O", 0.7578, 0.0076, 0.9461], ["O", 0.1509, 0.8826, 0.5667], ["O", 0.8184, 0.8989, 0.7894], ["O", 0.1418, 0.1796, 0.9879], ["Hf", 0.214, 0.3304, 0.8021], ["Hf", 0.3607, 0.1065, 0.613], ["O", 0.7891, 0.1222, 0.6753], ["O", 0.9404, 0.1819, 0.842], ["O", 0.6935, 0.5648, 0.8823], ["O", 0.1946, 0.4492, 0.9478], ["Hf", 0.1507, 0.1725, 0.7087], ["O", 0.7668, 0.8241, 0.5424], ["Hf", 0.1851, 0.6322, 0.6479], ["O", 0.5184, 0.7272, 0.6699], ["O", 0.6837, 0.3634, 0.8473], ["Hf", 0.222, 0.2669, 0.9411], ["O", 0.5294, 0.1748, 0.9541], ["O", 0.7036, 0.3278, 0.6917], ["Hf", 0.6544, 0.0498, 0.6479], ["O", 0.0314, 0.5886, 0.5217], ["O", 0.8139, 0.4848, 0.9543], ["Hf", 0.1033, 0.4967, 0.5684], ["O", 0.787, 0.6928, 0.6294], ["O", 0.5542, 0.203, 0.6565], ["Hf", 0.8063, 0.5276, 0.6188], ["Hf", 0.6621, 0.1167, 0.9187], ["Hf", 0.3145, 0.3764, 0.6689], ["O", 0.312, 0.5504, 0.6824], ["O", 0.8986, 0.3997, 0.8889], ["Hf", 0.022, 0.3851, 0.655], ["Hf", 0.0674, 0.7475, 0.5405], ["Hf", 0.4323, 0.8624, 0.643], ["O", 0.2913, 0.1061, 0.9444], ["O", 0.0062, 0.628, 0.9623], ["O", 0.4834, 0.3171, 0.8113], ["O", 0.5162, 0.5209, 0.828], ["O", 0.8844, 0.4623, 0.6743], ["O", 0.4723, 0.8392, 0.7957], ["Hf", 0.3079, 0.8802, 0.546], ["O", 0.9859, 0.24, 0.6891], ["O", 0.2154, 0.7557, 0.5128], ["Hf", 0.0616, 0.932, 0.6146], ["O", 0.8967, 0.1203, 0.7593], ["O", 0.2819, 0.258, 0.6144], ["O", 0.7531, 0.6308, 0.7227], ["Hf", 0.9232, 0.9568, 0.9208], ["O", 0.6462, 0.8187, 0.7347], ["Hf", 0.5996, 0.1416, 0.5486], ["Hf", 0.461, 0.3759, 0.8712], ["Hf", 0.4156, 0.1174, 0.903], ["O", 0.3154, 0.3843, 0.7599], ["Hf", 0.2294, 0.8982, 0.7029], ["Hf", 0.7051, 0.5136, 0.8213], ["Hf", 0.7644, 0.2094, 0.7316], ["Hf", 0.7959, 0.7602, 0.7652], ["O", 0.6181, 0.6073, 0.9733], ["O", 0.9898, 0.2702, 0.6105], ["O", 0.3758, 0.8801, 0.4877], ["O", 0.8604, 0.5428, 0.8091], ["O", 0.2347, 0.2389, 0.5332], ["O", 0.9651, 0.4875, 0.6056], ["Hf", 0.1673, 0.8184, 0.8772], ["O", 0.0549, 0.7281, 0.8401], ["Hf", 0.0198, 0.5569, 0.8246]]}, "definitions": "The barrier for holes is the channel's valence edge less the insulator's, and that for electrons is the insulator's conduction edge less the channel's. By our own rule, the glass's valence edge passes over one filled level for every 20 anions, which in oxides usually puts it 0.2 to 0.7 eV under the highest, and with nitrogen can put it further. Its conduction edge passes over up to as many empty levels that are spread over fewer than ten atoms.", "run_times": ["r²SCAN and HSE06 on the channel's crystal in our DFT code (8 atoms): 64 s on 16 vCPUs (AMD EPYC).", "melt, quench and vibrations of the glass with PET-MAD, 6 runs (99 atoms): 858 to 1,550 s each on 4 vCPUs (AMD EPYC, Intel Xeon).", "r²SCAN relaxation of the glass in our DFT code, 6 runs (99 atoms): 121 to 575 s each on 16 vCPUs (AMD EPYC, Intel Xeon).", "levels of the glass in our DFT code, once with HSE06 and twice with dielectric-dependent PBE0, 6 runs (99 atoms): 457 to 883 s each on 16 vCPUs (AMD EPYC, Intel Xeon).", "melt and quench of the insulator on the channel with PET-MAD, 10 runs (250 atoms): 523 to 1,205 s each on 16 vCPUs (AMD EPYC, Intel Xeon).", "r²SCAN relaxation of the stack in our DFT code, 10 runs (250 atoms): 425 to 1,038 s each on 16 vCPUs (AMD EPYC, Intel Xeon)."]}